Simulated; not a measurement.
{"formula": "C11H11FN2O", "space_group": "P2_1", "property": "electric field gradients and quadrupole couplings", "method": {"name": "r²SCAN+rVV10", "program": "dft", "known_error": "In our tests on 74 crystals, 83 quadrupole couplings of various elements lay typically 10% from the measured ones, and within 25% four times in five, though small ones can be far off."}, "notes": ["The gradients are for atoms at rest. Vzz is the tensor's principal value of largest size. A coupling is the size of eQVzz/h, for the isotope's tabulated quadrupole moment Q (Stone, IAEA, INDC(NDS)-0833, 2021). A site's number counts its element's sites in the structure's order.", "Our tests had no ²H, and no ¹⁴N in a molecule. Where water or a CH₃, NH₃ or NH₄ group turns, a measured coupling is an average, and can be far smaller.", "The remaining notes are on the crystal's structure and ground state.", "In a crystal of molecules, the gap in r²SCAN+rVV10 was typically 35 to 45% narrower than by G₀W₀ in our tests."], "caution": "Some of these results are doubtful; see the notes after them.", "values": {"sites": {"C1": {"Vzz_1e21_V_per_m2": 3.05, "asymmetry": 0.13}, "C2": {"Vzz_1e21_V_per_m2": 2.47, "asymmetry": 0.34}, "C3": {"Vzz_1e21_V_per_m2": 2.85, "asymmetry": 0.06}, "C4": {"Vzz_1e21_V_per_m2": 2.25, "asymmetry": 0.25}, "C5": {"Vzz_1e21_V_per_m2": 2.79, "asymmetry": 0.28}, "C6": {"Vzz_1e21_V_per_m2": -1.85, "asymmetry": 0.13}, "C7": {"Vzz_1e21_V_per_m2": 2.21, "asymmetry": 0.23}, "C8": {"Vzz_1e21_V_per_m2": -4.45, "asymmetry": 0.91}, "C9": {"Vzz_1e21_V_per_m2": -2.27, "asymmetry": 0.6}, "C10": {"Vzz_1e21_V_per_m2": 3.43, "asymmetry": 0.23}, "C11": {"Vzz_1e21_V_per_m2": -1.92, "asymmetry": 0.25}, "H1": {"Vzz_1e21_V_per_m2": 2.82, "asymmetry": 0.08, "isotope": "2H", "quadrupole_coupling_size_MHz": 0.195, "highest_NQR_line_MHz": 0.15}, "H2": {"Vzz_1e21_V_per_m2": 2.89, "asymmetry": 0.04, "isotope": "2H", "quadrupole_coupling_size_MHz": 0.2, "highest_NQR_line_MHz": 0.152}, "H3": {"Vzz_1e21_V_per_m2": 2.89, "asymmetry": 0.09, "isotope": "2H", "quadrupole_coupling_size_MHz": 0.2, "highest_NQR_line_MHz": 0.154}, "H4": {"Vzz_1e21_V_per_m2": 2.59, "asymmetry": 0.06, "isotope": "2H", "quadrupole_coupling_size_MHz": 0.179, "highest_NQR_line_MHz": 0.137}, "H5": {"Vzz_1e21_V_per_m2": 2.88, "asymmetry": 0.06, "isotope": "2H", "quadrupole_coupling_size_MHz": 0.199, "highest_NQR_line_MHz": 0.152}, "H6": {"Vzz_1e21_V_per_m2": 2.76, "asymmetry": 0.2, "isotope": "2H", "quadrupole_coupling_size_MHz": 0.191, "highest_NQR_line_MHz": 0.153}, "H7": {"Vzz_1e21_V_per_m2": 2.9, "asymmetry": 0.07, "isotope": "2H", "quadrupole_coupling_size_MHz": 0.201, "highest_NQR_line_MHz": 0.154}, "H8": {"Vzz_1e21_V_per_m2": 3.03, "asymmetry": 0.1, "isotope": "2H", "quadrupole_coupling_size_MHz": 0.209, "highest_NQR_line_MHz": 0.162}, "H9": {"Vzz_1e21_V_per_m2": 2.6, "asymmetry": 0.08, "isotope": "2H", "quadrupole_coupling_size_MHz": 0.18, "highest_NQR_line_MHz": 0.138}, "H10": {"Vzz_1e21_V_per_m2": 2.67, "asymmetry": 0.08, "isotope": "2H", "quadrupole_coupling_size_MHz": 0.185, "highest_NQR_line_MHz": 0.142}, "H11": {"Vzz_1e21_V_per_m2": 2.86, "asymmetry": 0.11, "isotope": "2H", "quadrupole_coupling_size_MHz": 0.197, "highest_NQR_line_MHz": 0.154}, "O": {"Vzz_1e21_V_per_m2": 16.2, "asymmetry": 0.92, "isotope": "17O", "quadrupole_coupling_size_MHz": 10.0, "highest_NQR_line_MHz": 2.68}, "N1": {"Vzz_1e21_V_per_m2": -6.82, "asymmetry": 0.19, "Vzz_axis": "at 51° to its shortest bond (to C)", "isotope": "14N", "quadrupole_coupling_size_MHz": 3.37, "highest_NQR_line_MHz": 2.69}, "N2": {"Vzz_1e21_V_per_m2": -4.61, "asymmetry": 0.14, "Vzz_axis": "at 88° to its shortest bond (to C)", "isotope": "14N", "quadrupole_coupling_size_MHz": 2.28, "highest_NQR_line_MHz": 1.79}, "F": {"Vzz_1e21_V_per_m2": 27.3, "asymmetry": 0.17}}}, "structure": {"cell": {"a": 6.952, "b": 5.307, "c": 12.545, "beta": 95.45}, "sites": [["C", "2a", 0.0143, 0, 0.3737], ["C", "2a", 0.0238, 0.671, 0.7098], ["C", "2a", 0.0864, 0.39, 0.2886], ["C", "2a", 0.1606, 0.0436, 0.4549], ["C", "2a", 0.1876, 0.6192, 0.7948], ["C", "2a", 0.2166, 0.0215, 0.0684], ["C", "2a", 0.2343, 0.4365, 0.3688], ["C", "2a", 0.2675, 0.2621, 0.4503], ["C", "2a", 0.347, 0.9871, 0.1559], ["C", "2a", 0.3724, 0.7412, 0.7601], ["C", "2a", 0.4005, 0.3487, 0.0794], ["H", "2a", 0.056, 0.5267, 0.2248], ["H", "2a", 0.0695, 0.3284, 0.6262], ["H", "2a", 0.0985, 0.901, 0.0382], ["H", "2a", 0.155, 0.7066, 0.8704], ["H", "2a", 0.1906, 0.9115, 0.5203], ["H", "2a", 0.2208, 0.3203, 0.8869], ["H", "2a", 0.3218, 0.6052, 0.37], ["H", "2a", 0.3668, 0.8389, 0.2145], ["H", "2a", 0.352, 0.9445, 0.7505], ["H", "2a", 0.4043, 0.6597, 0.6838], ["H", "2a", 0.4677, 0.5276, 0.0654], ["O", "2a", 0.2169, 0.3578, 0.8089], ["N", "2a", 0.2512, 0.2488, 0.021], ["N", "2a", 0.4628, 0.1967, 0.1621], ["F", "2a", 0.4086, 0.3102, 0.53]], "relaxed_in": "r²SCAN+rVV10", "starting_structure": "a measured one from the Crystallography Open Database"}, "ground_state": {"method": "r²SCAN+rVV10", "program": "dft", "energy_above_hull_meV_per_atom": 243, "magnetic_order": "none"}, "notes_on_the_results": {"notes": ["By Löwdin's projections, N1's p orbital along the axis of Vzz holds 1.53 electrons, and the two across it 1.20 each on average; N2's p orbital along the axis of Vzz holds 1.45 electrons, and the two across it 1.20 each on average. These counts move charge from anions to cations, so they compare only between sites with like neighbours, and to about 0.03 electron. In our tests such counts followed large changes of a gradient, but not always those of about 10%.", "Where the asymmetry is near 1, Vzz's sign and axis say little.", "The remaining notes are on the crystal's structure and ground state.", "Its volume ends 8% smaller than in the measured structure from which it began. The calculation leaves out thermal and zero-point expansion."]}, "run_times": {"this_property": ["r²SCAN+rVV10 single point with electric field gradients (52 atoms, 105 k-points): 36 s on 16 vCPUs (Intel Xeon).", "r²SCAN+rVV10 single point (52 atoms, 105 k-points): 44 s on 16 vCPUs (AMD EPYC).", "Together these used 21 vCPU-minutes."]}}